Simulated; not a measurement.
{"formula": "Ca2CdBiP", "space_group": "Cmc2_1", "property": "band gap", "method": {"name": "HSE06, without phonons or spin–orbit coupling, but for the values that name the coupling", "program": "dft", "known_error": "In our tests on 56 compounds of Tl, Pb or Bi, HSE06 without spin–orbit coupling missed the measured gap by 0.5 eV on average, and was usually too wide."}, "notes": ["The change that spin–orbit coupling makes to the gap is from HSE06 made self-consistent with it.", "In our tests on 16 gaps under 4 eV, HSE06 with the coupling was 0.2 eV narrower than measured on average, and it can be 1 eV narrower in an ionic crystal.", "Coordinates of k are in the reciprocal axes of the conventional cell."], "values": {"band_gap_eV": 0.92, "gap_type": "indirect", "valence_top_at": "zone-boundary point k = (0, 1, 0)", "conduction_bottom_at": "Γ", "least_direct_gap_eV": 0.95, "least_direct_gap_at": "Γ", "band_gap_with_spin_orbit_eV": 0.67, "least_direct_gap_with_spin_orbit_eV": 0.71}, "structure": {"cell": {"a": 4.403, "b": 16.171, "c": 7.617}, "sites": [["Ca", "4a", 0, 0.0356, 0], ["Ca", "4a", 0, 0.2247, 0.4114], ["Cd", "4a", 0, 0.4029, 0.1777], ["Bi", "4a", 0, 0.4181, 0.7874], ["P", "4a", 0, 0.1746, 0.7747]], "relaxed_in": "r²SCAN+rVV10", "starting_structure": "a calculated one from the Open Quantum Materials Database"}, "ground_state": {"method": "r²SCAN+rVV10", "program": "dft", "energy_above_hull_meV_per_atom": 12, "band_gap_eV": 0.73, "band_gap_with_spin_orbit_eV": 0.53, "magnetic_order": "none"}, "notes_on_the_results": {"notes": ["The coupling changes the ground state's gap by at most a third, and on average narrows its direct gaps by under a third of the least one, so the bands are taken not to be inverted by it."]}, "run_times": {"this_property": ["HSE06 single point with band energies, 2 runs (10 atoms): 30 s (45 k-points, bands at 5 k-points) and 48 s (72 k-points, bands at 4 k-points) on 16 vCPUs (Intel Xeon).", "HSE06+SOC single point with band energies (10 atoms, 45 k-points, bands at 3 k-points): 2.4 min on 32 vCPUs (Intel Xeon).", "Together these used 97 vCPU-minutes."]}}